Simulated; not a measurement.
{"material": "P6₃/mmc V₂AlC(0001) on Pm-3m HoTl(111)", "family": "joints between two conductors", "design": {"substrate": "HoTl", "film": "V2AlC", "fit": 1}, "method": "One abrupt interface between two stoichiometric slabs in vacuum, at 0 K, with the film strained to the substrate. Indices are on the axes of each space group's standard setting. Each crystal was relaxed beforehand in r²SCAN+rVV10 in VASP. The learned potential PET-MAD ranked its faces and endings, and with D3 chose the arrangement, and but for magnetic metals and some other magnets set the film's thinning and inner displacements and each slab's far face, which DFT holds as they are. r²SCAN+rVV10 in our DFT code (PAW, 480 eV, dipole correction) relaxed up to 6 Å on each side of the interface, and the same atoms of each slab alone, for up to three pairs of endings. The values are those of the pair with the highest work of separation less the cost of its two cuts, which is the potential's less what the bare slabs gain in DFT.", "check_against_measurements": {"summary": "The works were compared with published values for 30 pairs. The 6 pairs of solid elements, whose values rest on estimated surface energies, were 0.27 J/m² off (root mean square), but the 24 of a metal on a carbide, nitride or boride, mostly measured as liquid drops and then raised by 28% (the median by which the solid metals' calculated surface energies exceed their liquids' measured surface tensions), were 1.3 J/m² too high on average, and their differences hardly beat predicting none (1.15 against 1.26 J/m²). The work functions of 41 faces, nearly all of elements, were 0.31 eV off, and 0.11 eV too low on average. Works between other compounds, and the distance, are unchecked. About a fifth of the library was added after this comparison: most of its magnets, ordered alloys and semimetals, every crystal of over 24 atoms, and those with Pr, Nd or a noble gas.", "properties": {"work of separation": {"bar": "missed, with an error in a change of 1.18 J/m², against a bar of 0.45 and 1.44 for predicting no change", "least_change_taken_as_resolved": "1.45 J/m²"}, "contact potential": {"bar": "missed, with an error in a change of 0.41 eV, against a bar of 0.30 and 0.82 for predicting no change", "least_change_taken_as_resolved": "0.45 eV"}}}, "known_limit": "Where our DFT code holds a lanthanide's 4f shell in the core, it uses pslibrary's PAW files with an added f projector. That projector was set by agreement with VASP, so a repeat in VASP isn't wholly independent.", "warnings": ["The 4f electrons of Ho are held in the core, as for a trivalent atom, by pslibrary's PAW files with an added f projector that was set by agreement with VASP.", "Nothing tests how far the two crystals would react in time, or whether this interface could be grown. Other faces, endings or oxygen contents can give very different values."], "substrate": {"formula": "HoTl", "space_group": "Pm-3m", "lattice_lengths_A": [3.731, 3.731, 3.731], "face": "(111)", "cells_in_the_ending": 1, "outer_planes_before_relaxing": "Tl, Ho at 1.1 Å, Tl at 2.2 Å", "on_the_relaxed_bare_face": "each element's outermost atom lies at a depth of 0.0 Å for Tl and 1.1 Å for Ho", "bare_work_function_eV": 4.19}, "film": {"formula": "V2AlC", "space_group": "P6_3/mmc", "lattice_lengths_A": [2.88, 2.88, 13.097], "face": "(0001)", "cells_in_the_ending": 1, "outer_planes_before_relaxing": "V, C at 1.1 Å, V at 2.3 Å", "on_the_relaxed_bare_face": "each element's outermost atom lies at a depth of 0.0 Å for V, 1.0 Å for C and 4.3 Å for Al", "note": "The lattice lengths are the unstrained crystal's, and the bare levels the strained film's.", "bare_work_function_eV": 4.85}, "fit": "13 cells of V₂AlC(0001) on 4 of HoTl(111), with [2-750] along [10-1], in 96.4 Å² and 152 atoms; the film is strained by +1.6% and +1.6% in the plane and −1.0% along its normal", "values": {"work_of_separation_J_per_m2": 2.8, "shortest_distance_across_A": 2.72, "contact_potential_eV": 0.66}, "standard_errors": {}, "definitions": {"work_of_separation_J_per_m2": "The energy to part the interface into two relaxed slabs, with the film still strained.", "shortest_distance_across_A": "The shortest distance between an atom of the substrate and one of the film.", "contact_potential_eV": "The film's work function less the substrate's, on the bare faces that join."}, "search": ["the learned potential PET-MAD, with D3's dispersion, relaxed 64 placings of 4 pairs of endings, and has a work of separation of 3.19 J/m² for this one", "HoTl ends, before relaxing and in one cell of its face, in Tl, Ho at 1.1 Å, Tl at 2.2 Å", "V₂AlC ends, before relaxing and in one cell of its face, in V, C at 1.1 Å, V at 2.3 Å", "the potential has no spin, and was given Y in place of Ho"], "other_endings": ["in the same DFT with HoTl ending in Ho, Tl at 1.1 Å, Ho at 2.2 Å, which ranks 0.22 J/m² behind: contact potential +1.88 eV and work of separation 2.60 J/m², with a bare work function of 2.97 eV for HoTl and V–Ho nearest across (its joined cell's furthest atom, of Ho, moved 0.96 Å)", "in the same DFT with V₂AlC ending in Al, V at 2.1 Å, which ranks 0.71 J/m² behind: contact potential +0.04 eV and work of separation 2.04 J/m², with a bare work function of 4.24 eV for V₂AlC and Al–Tl nearest across (its joined cell's furthest atom, of Ho, moved 0.71 Å)"], "bonding": "shortest distance across 2.72 Å (V–Tl, the film's atom first); contacts within 1.17 times their covalent radii and 0.7 Å of both atoms' shortest: V–Tl 12.4 per nm² at 2.72–2.94 Å, V–Ho 10.4 per nm² at 2.88–3.36 Å", "structure": {"cell_A": [[10.553, 0.0, 0.0], [-5.276, 9.139, 0.0], [0.0, 0.0, 38.4]], "symbols": "Ho Tl Ho Tl Ho Tl Ho Tl Ho Tl Ho Tl Ho Tl Ho Tl Ho Tl Ho Tl Ho Tl Ho Tl Ho Tl Ho Tl Ho Tl Ho Tl Ho Tl Ho Tl Ho Tl Ho Tl Ho Tl Ho Tl Ho Tl Ho Tl Al V C V Al V C V Al V C V Al V C V Al V C V Al V C V Al V C V Al V C V Al V C V Al V C V Al V C V Al V C V Al V C V Al V C V Al V C V Al V C V Al V C V Al V C V Al V C V Al V C V Al V C V Al V C V Al V C V Al V C V Al V C V Al V C V", "substrate_atoms": 48, "positions_from_the_learned_potential_A": [[-2.64, 4.57, 6.86], [0.0, 3.05, 7.36], [2.64, 1.52, 8.75], [-2.64, 4.57, 9.95], [-0.0, 3.04, 10.95], [2.64, 1.52, 12.1], [-2.64, 4.57, 13.18], [-0.0, 3.05, 14.45], [2.63, 1.41, 15.35], [-2.49, 4.74, 16.45], [0.07, 2.98, 17.98], [3.05, 1.86, 18.36], [0.0, 0.0, 6.86], [-2.64, 7.62, 7.36], [0.0, 6.09, 8.75], [0.0, 0.0, 9.95], [-2.64, 7.61, 10.95], [-0.0, 6.09, 12.1], [5.28, 9.14, 13.18], [-2.6, 7.57, 14.37], [0.11, 6.16, 15.34], [5.05, 9.14, 16.46], [-2.98, 8.0, 17.92], [-0.51, 6.19, 18.35], [2.64, 4.57, 6.86], [5.28, 3.05, 7.36], [7.91, 1.52, 8.75], [2.64, 4.57, 9.95], [5.28, 3.04, 10.95], [7.91, 1.52, 12.1], [2.64, 4.57, 13.18], [5.2, 3.04, 14.37], [7.81, 1.58, 15.33], [2.75, 4.39, 16.48], [5.8, 3.15, 17.94], [8.06, 1.06, 18.36], [5.28, 0.0, 6.86], [2.64, 7.62, 7.36], [5.28, 6.09, 8.75], [5.28, 0.0, 9.95], [2.64, 7.61, 10.95], [5.28, 6.09, 12.1], [0.0, 9.14, 13.18], [2.68, 7.67, 14.38], [5.28, 6.08, 15.35], [5.28, 0.01, 16.79], [2.43, 7.16, 17.95], [5.24, 6.11, 18.45], [1.21, 4.26, 31.54], [0.8, 5.9, 29.36], [2.43, 5.43, 28.25], [1.21, 4.26, 27.14], [0.8, 5.9, 25.01], [1.22, 4.26, 22.87], [2.44, 5.42, 21.76], [0.84, 5.87, 20.67], [-0.82, 6.37, 31.54], [-1.23, 8.01, 29.36], [0.4, 7.54, 28.25], [-0.82, 6.37, 27.14], [-1.23, 8.01, 25.01], [-0.82, 6.37, 22.85], [0.4, 7.53, 21.72], [-1.23, 8.0, 20.63], [-1.63, 3.56, 31.54], [-2.04, 5.2, 29.36], [-0.42, 4.73, 28.25], [-1.63, 3.56, 27.14], [-2.04, 5.19, 25.01], [-1.64, 3.56, 22.87], [-0.43, 4.75, 21.75], [-2.05, 5.18, 20.6], [-2.85, 8.48, 31.54], [2.02, 0.98, 29.36], [3.64, 0.51, 28.25], [-2.85, 8.48, 27.14], [2.02, 0.98, 25.01], [-2.83, 8.48, 22.85], [3.63, 0.51, 21.72], [1.97, 0.96, 20.66], [6.9, 5.67, 31.54], [-4.07, 7.3, 29.36], [-2.44, 6.84, 28.25], [6.89, 5.66, 27.14], [-4.07, 7.3, 25.01], [6.92, 5.67, 22.88], [-2.43, 6.83, 21.72], [-4.09, 7.3, 20.73], [6.08, 2.85, 31.54], [5.67, 4.49, 29.36], [7.3, 4.03, 28.25], [6.08, 2.85, 27.14], [5.67, 4.49, 25.01], [6.08, 2.84, 22.86], [7.3, 4.04, 21.77], [5.68, 4.51, 20.73], [0.4, 1.45, 31.54], [-0.01, 3.09, 29.36], [1.61, 2.62, 28.25], [0.4, 1.45, 27.14], [-0.01, 3.09, 25.01], [0.4, 1.43, 22.87], [1.64, 2.62, 21.75], [-0.01, 3.09, 20.78], [4.87, 7.78, 31.54], [9.73, 0.27, 29.36], [-4.47, 8.95, 28.25], [4.86, 7.77, 27.14], [9.73, 0.27, 25.01], [4.85, 7.8, 22.88], [-4.49, 8.94, 21.76], [9.75, 0.28, 20.6], [4.05, 4.96, 31.54], [3.64, 6.6, 29.36], [5.27, 6.13, 28.25], [4.05, 4.96, 27.14], [3.64, 6.6, 25.01], [4.03, 4.94, 22.88], [5.27, 6.13, 21.84], [3.65, 6.59, 20.73], [3.24, 2.15, 31.54], [2.83, 3.79, 29.36], [4.46, 3.32, 28.25], [3.24, 2.15, 27.14], [2.83, 3.79, 25.01], [3.24, 2.14, 22.85], [4.44, 3.31, 21.73], [2.82, 3.8, 20.59], [8.11, 0.75, 31.54], [7.7, 2.38, 29.36], [9.33, 1.92, 28.25], [8.11, 0.74, 27.14], [7.7, 2.38, 25.01], [8.11, 0.74, 22.86], [9.32, 1.89, 21.75], [7.7, 2.43, 20.67], [2.03, 7.07, 31.54], [1.62, 8.71, 29.36], [3.24, 8.24, 28.25], [2.02, 7.07, 27.14], [1.61, 8.71, 25.01], [2.01, 7.08, 22.86], [3.24, 8.26, 21.73], [1.63, 8.71, 20.64], [5.27, 0.04, 31.54], [4.86, 1.68, 29.36], [6.48, 1.21, 28.25], [5.27, 0.04, 27.14], [4.86, 1.68, 25.01], [5.27, 0.04, 22.83], [6.49, 1.22, 21.73], [4.86, 1.7, 20.65]], "relaxed_positions_A": [[-2.64, 4.57, 6.86], [0.0, 3.05, 7.36], [2.64, 1.52, 8.75], [-2.64, 4.57, 9.95], [-0.0, 3.04, 10.95], [2.64, 1.52, 12.1], [-2.64, 4.57, 13.18], [-0.01, 3.06, 14.32], [2.64, 1.41, 15.32], [-2.53, 4.8, 16.33], [0.01, 3.06, 17.78], [3.02, 1.98, 18.31], [0.0, 0.0, 6.86], [-2.64, 7.62, 7.36], [0.0, 6.09, 8.75], [0.0, 0.0, 9.95], [-2.64, 7.61, 10.95], [0.0, 6.09, 12.1], [5.28, 9.14, 13.18], [-2.57, 7.59, 14.33], [0.11, 6.17, 15.32], [5.02, 9.1, 16.35], [-3.02, 8.09, 17.9], [-0.58, 6.2, 18.31], [2.64, 4.57, 6.86], [5.28, 3.05, 7.36], [7.91, 1.52, 8.75], [2.64, 4.57, 9.95], [5.28, 3.04, 10.95], [7.91, 1.52, 12.1], [2.64, 4.57, 13.18], [5.21, 3.0, 14.32], [7.81, 1.57, 15.32], [2.78, 4.39, 16.34], [5.89, 3.17, 17.9], [8.12, 1.0, 18.31], [5.28, 0.0, 6.86], [2.64, 7.62, 7.36], [5.28, 6.09, 8.75], [5.28, 0.0, 9.95], [2.64, 7.61, 10.95], [5.28, 6.09, 12.1], [0.0, 9.14, 13.18], [2.63, 7.69, 14.32], [5.28, 6.09, 15.29], [5.27, 0.03, 16.88], [2.4, 7.07, 17.9], [5.24, 6.11, 18.36], [1.22, 4.25, 31.46], [0.81, 5.89, 29.27], [2.44, 5.42, 28.16], [1.22, 4.25, 27.05], [0.81, 5.89, 24.92], [1.23, 4.24, 22.79], [2.45, 5.42, 21.69], [0.86, 5.84, 20.59], [-0.81, 6.36, 31.46], [-1.22, 7.99, 29.27], [0.41, 7.53, 28.16], [-0.81, 6.36, 27.05], [-1.22, 7.99, 24.92], [-0.8, 6.36, 22.76], [0.41, 7.51, 21.62], [-1.21, 8.0, 20.55], [-1.62, 3.54, 31.46], [-2.03, 5.18, 29.27], [-0.4, 4.72, 28.16], [-1.62, 3.54, 27.05], [-2.03, 5.18, 24.92], [-1.62, 3.54, 22.79], [-0.42, 4.72, 21.66], [-2.05, 5.15, 20.56], [-2.83, 8.47, 31.46], [2.03, 0.96, 29.27], [3.65, 0.5, 28.16], [-2.84, 8.46, 27.05], [2.03, 0.96, 24.92], [-2.82, 8.47, 22.76], [3.64, 0.49, 21.62], [1.96, 0.94, 20.58], [6.91, 5.65, 31.46], [-4.06, 7.29, 29.27], [-2.43, 6.82, 28.16], [6.9, 5.65, 27.05], [-4.06, 7.29, 24.92], [6.93, 5.65, 22.8], [-2.42, 6.82, 21.63], [-4.07, 7.28, 20.65], [6.09, 2.84, 31.46], [5.68, 4.48, 29.27], [7.31, 4.01, 28.16], [6.09, 2.84, 27.05], [5.68, 4.48, 24.92], [6.08, 2.82, 22.77], [7.3, 4.02, 21.69], [5.69, 4.5, 20.65], [0.41, 1.44, 31.46], [0.0, 3.07, 29.27], [1.62, 2.61, 28.16], [0.41, 1.43, 27.05], [0.0, 3.07, 24.92], [0.41, 1.43, 22.79], [1.64, 2.61, 21.66], [-0.0, 3.08, 20.66], [4.88, 7.76, 31.46], [9.74, 0.26, 29.27], [-4.46, 8.93, 28.16], [4.87, 7.76, 27.05], [9.74, 0.26, 24.92], [4.86, 7.78, 22.8], [-4.48, 8.92, 21.69], [9.78, 0.27, 20.56], [4.07, 4.95, 31.46], [3.66, 6.59, 29.27], [5.28, 6.12, 28.16], [4.06, 4.95, 27.05], [3.65, 6.59, 24.92], [4.05, 4.93, 22.79], [5.28, 6.12, 21.74], [3.67, 6.58, 20.65], [3.25, 2.14, 31.46], [2.84, 3.78, 29.27], [4.47, 3.31, 28.16], [3.25, 2.14, 27.05], [2.84, 3.78, 24.92], [3.25, 2.13, 22.75], [4.45, 3.3, 21.62], [2.81, 3.8, 20.55], [8.12, 0.73, 31.46], [7.71, 2.37, 29.27], [9.34, 1.9, 28.16], [8.12, 0.73, 27.05], [7.71, 2.37, 24.92], [8.11, 0.73, 22.75], [9.33, 1.89, 21.66], [7.72, 2.43, 20.59], [2.04, 7.06, 31.46], [1.63, 8.7, 29.27], [3.25, 8.23, 28.16], [2.03, 7.06, 27.05], [1.62, 8.7, 24.92], [2.02, 7.07, 22.76], [3.24, 8.25, 21.63], [1.61, 8.71, 20.55], [5.28, 0.03, 31.46], [4.87, 1.67, 29.27], [6.5, 1.2, 28.16], [5.28, 0.03, 27.05], [4.87, 1.67, 24.92], [5.28, 0.03, 22.76], [6.5, 1.21, 21.62], [4.87, 1.66, 20.55]], "largest_force_eV_per_A": 0.025}, "run_times": ["structure search with the learned potential PET-MAD and D3 (152 atoms): 188 s on 16 vCPUs (AMD EPYC).", "r²SCAN+rVV10 relaxation of a slab in our DFT code, 7 runs (48 to 152 atoms): 31 to 617 s each on 16 vCPUs (AMD EPYC, Intel Xeon).", "r²SCAN+rVV10 single point of a slab in our DFT code, 7 runs (48 to 152 atoms): 64 to 611 s each on 16 vCPUs (AMD EPYC, Intel Xeon)."]}